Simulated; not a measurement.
{"formula": "In2SnSe", "space_group": "I-42d", "property": "quasiparticle band gap", "method": {"name": "G₀W₀ from HSE06, without phonons or spin–orbit coupling", "program": "dft", "known_error": "We have no test from so narrow a gap in HSE06, and in our tests on six crystals whose gaps in r²SCAN are too narrow to start from, G₀W₀ from HSE06 without spin–orbit coupling was 0.1 to 0.5 eV wider than the measured gap."}, "notes": ["Spin–orbit coupling on In and Sn can narrow the gap by tenths of an eV or more where their p or d states form a band edge, above all a degenerate one.", "The DFT code gives the quasiparticle levels, and our own scripts extrapolate them in plane waves and k-points and interpolate them onto a denser mesh of k-points."], "caution": "Some of these results are doubtful; see the notes after them.", "structure": {"cell": {"a": 6.34, "c": 12.959}, "sites": [["In", "8d", 0.2526, 0.25, 0.125], ["Sn", "4a", 0, 0, 0], ["Se", "4b", 0, 0, 0.5]], "relaxed_in": "r²SCAN+rVV10", "starting_structure": "a calculated one from the Alexandria database"}, "values": {"band_gap_eV": 0.12, "gap_type": "direct", "valence_top_at": "Γ", "conduction_bottom_at": "Γ", "least_direct_gap_eV": 0.12, "numerical_error_eV": 0.06, "quasiparticle_weight_at_valence_top": 0.73, "quasiparticle_weight_at_conduction_bottom": 0.75, "gap_between_the_same_states_in_HSE06_eV": 0.14, "gap_between_the_same_states_with_bare_exchange_eV": 4.0, "band_gap_with_spin_orbit_eV": null}, "ground_state": {"method": "r²SCAN+rVV10", "program": "dft", "energy_above_hull_meV_per_atom": 54, "band_gap_eV": 0.0, "band_gap_with_spin_orbit_eV": 0.0, "magnetic_order": "none"}, "notes_on_the_results": {"notes": ["On 64 k-points, with the screening and the empty bands cut off at 100 eV, G₀W₀'s gap is an unconverged 0.21 eV. Extrapolating the mesh, from 32 and 64 points, changes that by +0.03 eV. Extrapolating the basis, by runs with harder PAW files and cutoffs of up to 260 eV on a coarser mesh, and by a remainder that is fitted to higher cutoffs in small cells, changes it by −0.11 eV. The numerical error is about ±0.06 eV, mostly from the basis.", "A gap as narrow as HSE06's screens too strongly, and one step of GW from it is unreliable.", "The gap with spin–orbit coupling isn't given. The coupling's effect is taken from r²SCAN's band edges, and without a hybrid the crystal has hardly any gap.", "The remaining notes are on the crystal's structure and ground state.", "The ground state's bands, in r²SCAN+rVV10, touch or overlap only slightly, and that functional can close a real gap."]}, "run_times": {"this_property": ["G₀W₀@HSE06 quasiparticle energies with their ground state, 5 runs (8 atoms): from 20 s (4 k-points, 716 bands, 105 eV screening cutoff) to 2.2 min (4 k-points, 2,559 bands, 260 eV screening cutoff) on 16 vCPUs, summing to 5.5 min.", "G₀W₀@HSE06 quasiparticle energies with their ground state (8 atoms, 4 k-points, 647 bands, 100 eV screening cutoff): 26 s on 4 vCPUs (AMD EPYC).", "r²SCAN+rVV10 single point with band energies (8 atoms, 200 k-points, bands at 5 k-points): 10 s on 4 vCPUs (AMD EPYC).", "r²SCAN single point, 2 runs (8 atoms): 5 s (32 k-points) and 19 s (392 k-points) on 4 vCPUs (AMD EPYC).", "r²SCAN single point with band energies, 2 runs (8 atoms, 200 k-points): 9 s (bands at 100 k-points) and 24 s (bands at 280 k-points) on 16 vCPUs (AMD EPYC).", "r²SCAN single point with band energies, 2 runs (8 atoms, 200 k-points, bands at 12 k-points): 10 to 29 s each on 4 vCPUs.", "Together these used 1.7 vCPU-hours."]}}